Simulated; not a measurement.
{"formula": "Pb(SCN)2", "space_group": "C2/c", "property": "Bader charges", "method": {"name": "r²SCAN+rVV10, with Bader's analysis of the density", "program": "our DFT code", "known_error": "In our tests on over 100 crystals, our DFT code's and VASP's mean charges of an element differed by 0.01 e in the median, and by about 0.3 e at most, in perchlorates, where our DFT code's match a calculation with all the electrons."}, "notes": ["A Bader charge is not an oxidation state: in a salt it's usually smaller, and in an alloy it also counts how the atoms share the space.", "Our own script averages the atoms' charges, and gives any maximum of the density on a bond between two like atoms of a non-metal or metalloid to those atoms.", "The values leave out spin–orbit coupling.", "The remaining notes are on the crystal's structure and ground state.", "The gap in r²SCAN+rVV10 is typically 20 to 30% too narrow, by our tests.", "With spin–orbit coupling a gap in r²SCAN+rVV10 is usually too narrow, so it needn't be nearer the real one than the gap without."], "structure": {"cell": {"a": 9.692, "b": 6.537, "c": 8.105, "beta": 91.86}, "sites": [["Pb", "4e", 0, 0.0987, 0.25], ["C", "8f", 0.1191, 0.3643, 0.8973], ["N", "8f", 0.0568, 0.2215, 0.9438], ["S", "8f", 0.2063, 0.4422, 0.3309]], "relaxed_in": "r²SCAN+rVV10", "starting_structure": "a measured one from the Crystallography Open Database"}, "values": {"mean_charges_e": {"Pb": 1.37, "C": 0.53, "N": -1.42, "S": 0.2}, "mean_basin_volumes_Å3": {"Pb": 22.1, "C": 10.1, "N": 17.1, "S": 25.8}}, "ground_state": {"method": "r²SCAN+rVV10", "program": "our DFT code", "energy_above_hull_meV_per_atom": 250, "magnetic_order": "none"}, "run_times": {"this_property": ["Our DFT code, r²SCAN+rVV10 single point with Bader charges (14 atoms, 144 k-points): 9 s on 16 vCPUs (AMD EPYC)."]}}